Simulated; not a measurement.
{"material": "amorphous SiO₂/largely crystalline HfO₂ with an oxide layer of 50% Bi and 50% Ca", "family": "dipole layers between amorphous silica and largely crystalline hafnia", "design": {"dopant": "Ca", "codopant": "Bi", "share": 50}, "added_cations_1e14_per_cm2": {"Bi": 3.63, "Ca": 3.63}, "method": "Learned potentials made this structure. NEP89 quenched the two films, and PET-MAD relaxed them, and then, with every mass set to 25 u, melted the middle of the stack at 5000 K, held it at 3200 K for 4.5 ps, cooled it to 1400 K in 9 ps and then to 100 K, and relaxed it. r²SCAN at 500 eV (PAW, Γ point, dipole correction) then relaxed it for up to 12 steps, towards 0.12 eV/Å. Atoms tagged 0 stayed where the potentials put them, and those tagged 2 moved as one body. The undoped stacks' and crystalline oxides' values were calculated beforehand in the DFT code, with the same PAW files. A threshold shift is the vacuum step of a blank, which is the same stack with a layer of HfO₂, less this stack's.", "check_against_measurements": "This method missed its check: for six elements, differences between mean shifts were 0.32 V off, where 0.25 was allowed and predicting no change gives 0.44. That supports a large change's direction, and not its size. The other quantities are unchecked. No measured shift was compared for Bi. No measured shift was compared for Ca.", "limits": "There is no silicon channel, gate metal or fixed charge, and the layer was put at the interface by hand. The potentials have no explicit long-range electrostatics. PET-MAD's energies favour large dipoles more than r²SCAN's do, so it probably exaggerates differences between layers. The slab's free faces can set its gap. The melt's height is fixed by an assumed volume for each oxide, which the added thickness mostly repeats.", "note": "This is one small glass. Its step scatters from glass to glass by 0.6 to 1.2 V, depending on the layer, so only the mean of many is a prediction. A state's shares are as the DFT code divides it among the atoms, and another division would give other shares.", "zero_of_the_shifts": "The blank only adds HfO₂ to HfO₂, which should shift nothing, yet its vacuum step lies 0.26 ± 0.05 V from that of the stack with no layer, for an unknown cause. So the zero of these shifts is unsure by about that much, and those from the blank were mostly more negative than the measured ones.", "threshold_shift_of_all_cells_V": {"mean": -0.897, "standard_error": 0.081, "cells": 127, "mean_from_the_stack_with_no_layer": -0.626}, "r2SCAN": {"vacuum_step_hafnia_less_silica_eV": -0.318, "slab_gap_eV": 3.701, "highest_filled_state_shares": {"Si": 0.0, "O": 0.83, "Hf": 0.04, "Bi": 0.12, "Ca": 0.01}, "lowest_empty_state_shares": {"Si": 0.01, "O": 0.47, "Hf": 0.13, "Bi": 0.38, "Ca": 0.01}, "threshold_shift_V": -2.084, "largest_force_left_eV_per_angstrom": 0.109, "dopants": {"Bi": {"effective_coordination_number": 3.68, "oxygen_bond_angstrom": 2.205, "share_of_its_oxygens_on_Si": 0.33, "share_of_its_oxygens_on_Hf": 0.6}, "Ca": {"effective_coordination_number": 4.62, "oxygen_bond_angstrom": 2.372, "share_of_its_oxygens_on_Si": 0.69, "share_of_its_oxygens_on_Hf": 0.38}}, "Si_O_Si_bridges": 40, "oxygens_on_one_Si": 16, "O_O_bonds": 0}, "structure_from_the_learned_potentials": {"cell_angstrom": [10.5, 10.5, 29.0], "elements": "Si O O O O O Si Si Si O O Si O O O O Si O Si O O Si Si O O O Si O O Si O O Si Si O Si O Si O O Si Si Si O O O O O Si O O O O O O O O O Si O O O Si O Si O Si O O O Si O Hf Hf Hf O O O O O O O O O O O O Hf Hf Hf O O Hf Hf Hf O Hf Hf O Hf Hf O O O O O Hf O O O Hf Hf O Hf O O O Hf O Hf O O O O O O O O Hf O O O O O O Hf Hf Hf O Hf O O O O O Bi O O O Ca O O O O Ca Ca Bi O Bi Ca Bi O", "tags": "111000101110100101011000000101000111100011001001010100101011011010010101222211222112211111121122212121211122111121112212211112222212212122211122111111111111111111", "positions_angstrom": [[10.209, 5.438, 11.159], [9.056, 5.245, 9.931], [7.662, 2.323, 9.947], [1.648, 9.165, 5.653], [3.771, 7.743, 5.275], [7.476, 1.032, 5.916], [0.037, 2.191, 16.986], [8.667, 5.42, 8.329], [1.442, 1.457, 14.608], [3.77, 0.581, 13.134], [5.806, 3.512, 11.323], [5.131, 8.196, 6.062], [9.938, 7.451, 14.728], [7.151, 5.95, 8.209], [3.136, 3.356, 7.218], [5.257, 6.755, 11.709], [9.757, 3.975, 6.306], [9.323, 5.695, 12.467], [4.71, 3.02, 7.19], [2.845, 2.652, 11.489], [2.007, 4.274, 9.374], [0.182, 9.459, 6.269], [2.316, 7.725, 5.971], [6.136, 0.165, 7.938], [9.752, 8.157, 5.931], [8.655, 4.036, 7.495], [6.038, 0.501, 6.378], [1.108, 9.009, 11.375], [9.465, 2.635, 5.501], [2.184, 3.995, 10.962], [4.958, 1.707, 6.252], [1.26, 6.576, 5.552], [10.224, 6.617, 6.116], [1.941, 7.682, 11.029], [4.226, 5.444, 13.783], [5.987, 2.483, 10.111], [4.501, 9.468, 15.192], [5.891, 5.716, 7.22], [1.317, 1.88, 8.52], [0.708, 3.971, 7.024], [6.253, 10.247, 9.508], [3.874, 6.188, 12.424], [0.189, 0.71, 8.678], [9.818, 6.382, 7.688], [5.561, 9.156, 12.79], [0.458, 9.828, 7.844], [9.933, 0.17, 5.553], [5.695, 8.848, 10.123], [9.016, 1.282, 6.269], [8.793, 10.031, 14.76], [6.062, 6.858, 6.046], [10.153, 0.817, 10.208], [9.345, 1.273, 7.89], [4.539, 5.926, 8.111], [3.157, 7.643, 9.887], [2.402, 7.455, 7.581], [7.581, 7.749, 11.742], [9.585, 5.311, 5.378], [8.533, 1.054, 10.546], [3.23, 5.124, 11.402], [4.741, 8.423, 7.632], [0.747, 6.597, 10.711], [4.956, 10.231, 13.861], [5.104, 2.772, 8.734], [6.067, 8.207, 11.6], [5.697, 9.625, 5.555], [1.774, 3.389, 8.089], [0.636, 4.134, 11.484], [5.662, 4.224, 6.62], [0.083, 2.118, 15.334], [3.788, 7.325, 8.388], [7.832, 10.231, 9.91], [4.436, 4.526, 23.285], [7.936, 9.779, 23.304], [6.186, 1.862, 22.189], [7.936, 0.747, 21.911], [8.281, 7.881, 17.718], [6.32, 2.063, 20.109], [6.188, 8.484, 23.673], [4.437, 3.273, 21.701], [7.94, 8.528, 21.718], [2.445, 4.92, 19.45], [6.908, 1.877, 17.646], [6.184, 5.674, 23.718], [6.183, 0.428, 23.725], [4.443, 6.771, 18.266], [2.86, 7.771, 16.444], [4.668, 8.346, 19.612], [5.327, 1.096, 18.562], [7.98, 8.659, 19.607], [6.3, 7.289, 20.127], [4.436, 0.746, 21.903], [3.438, 3.173, 16.663], [2.157, 6.843, 18.208], [4.436, 9.78, 23.3], [0.936, 0.747, 21.904], [0.936, 4.528, 23.291], [9.001, 5.924, 18.356], [4.438, 8.526, 21.717], [3.076, 9.811, 16.66], [7.935, 4.526, 23.289], [8.469, 1.048, 12.153], [2.686, 0.43, 23.721], [1.326, 3.085, 17.504], [1.546, 9.041, 18.233], [4.009, 9.892, 18.492], [2.688, 7.116, 22.198], [9.683, 3.234, 23.664], [9.492, 9.869, 19.733], [2.116, 1.68, 19.955], [7.219, 3.644, 16.529], [0.775, 0.029, 19.458], [9.689, 8.487, 23.674], [8.133, 2.833, 19.402], [7.271, 4.483, 18.598], [5.264, 3.86, 15.975], [7.937, 6.002, 21.905], [9.685, 1.865, 22.193], [8.266, 5.346, 16.39], [9.688, 7.117, 22.199], [2.688, 5.675, 23.718], [6.296, 9.84, 19.35], [9.88, 1.923, 20.058], [9.275, 7.063, 20.017], [9.763, 4.367, 19.481], [2.687, 3.235, 23.656], [0.932, 3.274, 21.707], [9.687, 0.43, 23.725], [2.686, 1.863, 22.187], [7.936, 3.274, 21.704], [2.606, 2.602, 14.81], [9.686, 5.675, 23.719], [0.938, 5.999, 21.905], [2.83, 7.484, 20.069], [0.937, 8.525, 21.717], [8.04, 1.182, 14.066], [0.936, 9.781, 23.3], [6.187, 7.117, 22.197], [6.185, 3.232, 23.658], [1.069, 3.454, 19.621], [4.291, 2.976, 18.533], [4.033, 1.204, 16.817], [4.438, 5.999, 21.9], [2.686, 8.487, 23.671], [1.729, 0.091, 15.421], [2.301, 0.518, 11.598], [7.959, 3.038, 14.745], [2.987, 5.201, 16.746], [0.315, 6.314, 17.6], [9.503, 8.432, 12.792], [0.244, 0.76, 17.674], [9.139, 2.861, 17.399], [2.766, 7.376, 12.43], [5.524, 0.92, 10.394], [9.778, 5.281, 14.82], [4.434, 2.974, 13.27], [4.663, 4.716, 19.67], [6.084, 0.91, 14.083], [9.827, 8.778, 16.311], [7.198, 5.413, 11.544], [4.505, 6.424, 15.984], [0.984, 1.123, 13.09]]}, "structure_after_r2SCAN": {"cell_angstrom": [10.5, 10.5, 29.0], "elements": "Si O O O O O Si Si Si O O Si O O O O Si O Si O O Si Si O O O Si O O Si O O Si Si O Si O Si O O Si Si Si O O O O O Si O O O O O O O O O Si O O O Si O Si O Si O O O Si O Hf Hf Hf O O O O O O O O O O O O Hf Hf Hf O O Hf Hf Hf O Hf Hf O Hf Hf O O O O O Hf O O O Hf Hf O Hf O O O Hf O Hf O O O O O O O O Hf O O O O O O Hf Hf Hf O Hf O O O O O Bi O O O Ca O O O O Ca Ca Bi O Bi Ca Bi O", "tags": "111000101110100101011000000101000111100011001001010100101011011010010101222211222112211111121122212121211122111121112212211112222212212122211122111111111111111111", "positions_angstrom": [[10.262, 5.45, 11.151], [9.098, 5.234, 9.925], [7.681, 2.31, 9.876], [1.648, 9.165, 5.653], [3.771, 7.743, 5.275], [7.476, 1.032, 5.916], [-0.088, 2.241, 16.576], [8.667, 5.42, 8.329], [1.324, 1.487, 14.237], [3.777, 0.529, 12.98], [5.874, 3.494, 11.308], [5.131, 8.196, 6.062], [10.1, 7.691, 14.482], [7.151, 5.95, 8.209], [3.136, 3.356, 7.218], [5.355, 6.72, 11.606], [9.757, 3.975, 6.306], [9.411, 5.659, 12.478], [4.71, 3.02, 7.19], [2.957, 2.675, 11.364], [1.954, 4.313, 9.332], [0.182, 9.459, 6.269], [2.316, 7.725, 5.971], [6.136, 0.165, 7.938], [9.752, 8.157, 5.931], [8.655, 4.036, 7.495], [6.038, 0.501, 6.378], [1.213, 9.067, 11.309], [9.465, 2.635, 5.501], [2.25, 4.016, 10.9], [4.958, 1.707, 6.252], [1.26, 6.576, 5.552], [10.224, 6.617, 6.116], [1.982, 7.698, 11.009], [4.263, 5.37, 13.584], [6.019, 2.48, 10.087], [4.474, 9.451, 15.068], [5.891, 5.716, 7.22], [1.317, 1.88, 8.52], [0.708, 3.971, 7.024], [6.28, 10.232, 9.491], [3.947, 6.162, 12.252], [0.189, 0.71, 8.678], [9.818, 6.382, 7.688], [5.594, 9.096, 12.716], [0.458, 9.828, 7.844], [9.933, 0.17, 5.553], [5.754, 8.822, 10.077], [9.016, 1.282, 6.269], [8.745, 10.106, 14.612], [6.062, 6.858, 6.046], [10.159, 0.803, 10.189], [9.345, 1.273, 7.89], [4.539, 5.926, 8.111], [3.194, 7.683, 9.869], [2.402, 7.455, 7.581], [7.678, 7.744, 11.716], [9.585, 5.311, 5.378], [8.542, 1.041, 10.465], [3.311, 5.177, 11.168], [4.741, 8.423, 7.632], [0.762, 6.649, 10.699], [4.961, 10.197, 13.732], [5.104, 2.772, 8.734], [6.161, 8.166, 11.537], [5.697, 9.625, 5.555], [1.774, 3.389, 8.089], [0.74, 4.181, 11.494], [5.662, 4.224, 6.62], [-0.099, 2.096, 14.92], [3.788, 7.325, 8.388], [7.871, 10.209, 9.828], [4.296, 4.618, 22.855], [7.796, 9.871, 22.873], [6.046, 1.954, 21.758], [7.796, 0.839, 21.481], [8.105, 7.9, 17.324], [6.185, 2.13, 19.673], [6.048, 8.577, 23.242], [4.297, 3.366, 21.27], [7.8, 8.62, 21.288], [2.303, 4.989, 19.043], [6.749, 1.967, 17.19], [6.044, 5.766, 23.288], [6.043, 0.52, 23.294], [4.303, 6.902, 17.862], [2.692, 7.848, 16.057], [4.521, 8.459, 19.207], [5.186, 1.173, 18.133], [7.826, 8.72, 19.177], [6.154, 7.387, 19.704], [4.296, 0.838, 21.473], [3.28, 3.257, 16.303], [2.011, 6.896, 17.817], [4.296, 9.873, 22.87], [0.796, 0.84, 21.474], [0.796, 4.62, 22.86], [8.836, 5.987, 17.953], [4.298, 8.618, 21.287], [2.896, 9.896, 16.366], [7.795, 4.618, 22.859], [8.46, 0.978, 12.061], [2.546, 0.523, 23.291], [1.147, 3.218, 17.052], [1.385, 9.077, 17.847], [3.752, 10.067, 18.24], [2.548, 7.208, 21.767], [9.543, 3.326, 23.234], [9.342, 9.946, 19.233], [1.98, 1.789, 19.543], [7.08, 3.751, 16.12], [0.64, 0.105, 19.128], [9.549, 8.579, 23.244], [7.998, 2.89, 18.968], [7.133, 4.556, 18.183], [5.116, 3.841, 15.591], [7.797, 6.094, 21.475], [9.545, 1.957, 21.762], [8.235, 5.396, 15.989], [9.548, 7.21, 21.768], [2.548, 5.767, 23.288], [6.149, 9.895, 18.82], [9.756, 1.98, 19.628], [9.152, 7.145, 19.602], [9.608, 4.417, 19.045], [2.547, 3.327, 23.226], [0.792, 3.366, 21.276], [9.547, 0.522, 23.295], [2.546, 1.956, 21.757], [7.796, 3.367, 21.273], [2.444, 2.652, 14.483], [9.546, 5.767, 23.288], [0.798, 6.091, 21.474], [2.69, 7.549, 19.655], [0.796, 8.617, 21.286], [8.013, 1.264, 13.934], [0.796, 9.873, 22.869], [6.047, 7.209, 21.767], [6.045, 3.325, 23.227], [0.916, 3.531, 19.207], [4.115, 3.043, 18.165], [3.901, 1.269, 16.409], [4.298, 6.092, 21.47], [2.546, 8.579, 23.24], [1.604, 0.122, 15.055], [2.434, 0.528, 11.362], [7.696, 3.18, 14.305], [2.894, 5.297, 16.368], [0.176, 6.347, 17.155], [9.565, 8.748, 12.644], [0.245, 0.852, 17.302], [8.982, 2.84, 16.974], [2.835, 7.346, 12.377], [5.568, 0.91, 10.385], [10.09, 5.565, 14.778], [4.57, 2.922, 13.233], [4.515, 4.785, 19.277], [6.068, 0.888, 13.944], [9.784, 8.901, 16.123], [7.296, 5.333, 11.814], [4.393, 6.602, 15.642], [0.97, 1.123, 12.712]]}, "run_times": ["melt and quench of 2 cells with the learned potential PET-MAD, 64 runs (162 atoms): 3,067 to 6,773 s each on 4 vCPUs (AMD EPYC, Intel Xeon).", "r²SCAN relaxation, 128 runs (162 atoms): 112 to 903 s each on 16 vCPUs (AMD EPYC, Intel Xeon).", "HSE06 single point, 4 runs (162 atoms): 463 to 796 s each on 16 vCPUs (AMD EPYC)."]}